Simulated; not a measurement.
{"formula": "C8H6N2O5W", "space_group": "P-1", "property": "Bader charges", "method": {"name": "r²SCAN+rVV10, with Bader's analysis of the density", "program": "our DFT code", "known_error": "In our tests on over 100 crystals, our DFT code's and VASP's mean charges of an element differed by 0.01 e in the median, and by about 0.3 e at most, in perchlorates, where our DFT code's match a calculation with all the electrons."}, "notes": ["Sites are numbered by element in the order of the structure's list, and are given only where an element's atoms differ by 0.05 e or more.", "A Bader charge is not an oxidation state: in a salt it's usually smaller, and in an alloy it also counts how the atoms share the space.", "Our own script averages the atoms' charges, and gives any maximum of the density on a bond between two like atoms of a non-metal or metalloid to those atoms.", "The values leave out spin–orbit coupling.", "The remaining notes are on the crystal's structure and ground state.", "In a crystal of molecules, the gap in r²SCAN+rVV10 was typically 35 to 45% narrower than by G₀W₀ in our tests."], "values": {"mean_charges_e": {"W": 1.65, "C": 0.73, "O": -1.21, "N": -1.27, "H": 0.19}, "charges_of_unlike_sites_e": {"C1": 0.92, "C2": 0.84, "C3": 0.86, "C4": 0.35, "C5": 0.81, "C6": 0.34, "C7": 0.87, "C8": 0.85, "H1": 0.04, "H2": 0.05, "H3": 0.46, "H4": 0.47, "H5": 0.03, "H6": 0.06}, "mean_basin_volumes_Å3": {"W": 13.3, "C": 10.3, "O": 18.9, "N": 13.3, "H": 5.7}}, "structure": {"cell": {"a": 6.53, "b": 8.466, "c": 9.895, "alpha": 96.81, "beta": 105.18, "gamma": 99.29}, "sites": [["W", "2i", 0.133, 0.1785, 0.2912], ["C", "2i", 0.0286, 0.0835, 0.7631], ["C", "2i", 0.0569, 0.7825, 0.8952], ["C", "2i", 0.0905, 0.7476, 0.6185], ["C", "2i", 0.0801, 0.3674, 0.7827], ["C", "2i", 0.2984, 0.4075, 0.3299], ["C", "2i", 0.2883, 0.3221, 0.8696], ["C", "2i", 0.305, 0.1348, 0.4823], ["C", "2i", 0.3566, 0.1207, 0.1966], ["O", "2i", 0.1687, 0.7545, 0.997], ["O", "2i", 0.2137, 0.6959, 0.5708], ["O", "2i", 0.3972, 0.5381, 0.3456], ["O", "2i", 0.4013, 0.1098, 0.5902], ["O", "2i", 0.4868, 0.0967, 0.1417], ["N", "2i", 0.0555, 0.7926, 0.2837], ["N", "2i", 0.2226, 0.1457, 0.8551], ["H", "2i", 0.002, 0.4332, 0.8497], ["H", "2i", 0.1083, 0.4391, 0.7022], ["H", "2i", 0.2118, 0.8053, 0.3396], ["H", "2i", 0.3303, 0.0758, 0.8881], ["H", "2i", 0.3363, 0.379, 0.9812], ["H", "2i", 0.4239, 0.3525, 0.8258]], "relaxed_in": "r²SCAN+rVV10", "starting_structure": "a measured one from the Crystallography Open Database"}, "ground_state": {"method": "r²SCAN+rVV10", "program": "our DFT code", "energy_above_hull_meV_per_atom": 375, "magnetic_order": "none"}, "notes_on_the_results": {"notes": ["The basins leave out 2% of the cell, where the density is under 0.001 electrons per bohr³.", "The remaining notes are on the crystal's structure and ground state.", "Its volume ends 5% smaller than in the measured structure from which it began. The calculation leaves out thermal and zero-point expansion."]}, "run_times": {"this_property": ["Our DFT code, r²SCAN+rVV10 single point with Bader charges (44 atoms, 84 k-points): 39 s on 16 vCPUs (AMD EPYC)."]}}